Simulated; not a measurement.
{"material": "amorphous Zr₇₂Hf₁₄Al₇Ba₇ oxide", "family": "amorphous high-κ oxides", "design": {"base": "Zr", "second": "Al", "second_percent": 7, "third": "Hf", "third_percent": 14, "fourth": "Ba", "fourth_percent": 7, "nitrogen": 0}, "nominal_atomic_percent": {"Al": 2.42, "Ba": 2.42, "Hf": 4.84, "O": 65.46, "Zr": 24.87}, "method": "One cell of this glass, which learned potentials quenched from the melt and DFT then relaxed. One cell's values scatter about the glass's. Springs kept the hot anions from pairing. So fast a quench leaves more disorder than a real glass has, and the composition may really crystallise or unmix. VASP then calculated the cells in r²SCAN+rVV10 at one k-point, without spin. A cell counts as relaxed if no force is over 0.15 eV/Å. A learned potential proposes how the ions follow a strain or a field, and directions in which it slides are pinned. That can leave one cell's modulus a fifth too high. The moduli are Voigt's averages, an upper bound. Neighbours are counted within 1.32 times the cation's usual distance to its three nearest anions, and their means are over the cations. The mean bond length averages each kind of bond's median. The formation energy is from the elements' crystals and molecules, whose runs had their own cutoff and k-meshes, with no correction. The electrons' responses are plain r²SCAN's. The spectrum is of independent electrons on a finer mesh, with the empty bands raised by HSE06's shift. Tauc's line is fitted where α is 30,000 to 200,000 per cm, and no gap is given where it ends well below the cells' lowest transitions. The index is at 633 nm, from ε∞ in a finite field, with that spectrum's dispersion.", "check_against_measurements": {"summary": "Against measurements on dense films and bulk glasses of oxides and oxynitrides, this method's mean error, and its root-mean-square error in a change, were: density 1% low and 5% (45 cases); Young's modulus 18% low and 21% (29 cases); index 1% high and 3% (34 cases); dielectric constant κ 3% low and 37% (76 cases); Tauc gap 13% low and 23% (31 cases, and 1 with no value). Over amorphous materials of all sorts, they were 1% high and 2% for 50 bond lengths, and 1% high and 13% for 53 coordination numbers. No formation energy or thermal conductivity was compared.", "properties": {"density": {"bar": "met", "least_change_taken_as_resolved": "12%"}, "Young's modulus": {"bar": "missed, with an error in a change of 21% (23% among films), against a bar of 11% and 64% for predicting no change", "least_change_taken_as_resolved": "26%"}, "refractive index": {"bar": "missed, with an error in a change of 4.1% among films, against a bar of 3.5% and 19% for predicting no change", "least_change_taken_as_resolved": "7%"}, "dielectric constant κ": {"bar": "missed, with an error in a change of 37% (45% among films), against a bar of 15% and 90% for predicting no change", "least_change_taken_as_resolved": "57%"}, "Tauc gap": {"bar": "missed, with an error in a change of 23%, against a bar of 9% and 39% for predicting no change", "least_change_taken_as_resolved": "26%"}, "mean bond length": {"bar": "missed, with an error in a change of 2.7% among films, against a bar of 2% and 22% for predicting no change", "least_change_taken_as_resolved": "4%"}, "mean coordination number": {"bar": "missed, with an error in a change of 13% (15% among films), against a bar of 10% and 69% for predicting no change", "least_change_taken_as_resolved": "17%"}}}, "known_limit": "In the comparison with measurements, five of nine films with much La or Zr had a calculated κ of 1.6 to 1.8 times the measured one, though two of LaLuO₃ had a third too little. So a rise in κ that comes from adding either may not be real.", "atoms_in_the_cell": {"Al": 2, "Ba": 2, "Hf": 5, "O": 65, "Zr": 25}, "density_g_per_cm3": 5.914, "youngs_modulus_gpa": 138.635, "mean_coordination": 6.324, "mean_bond_length_angstrom": 2.156, "formation_energy_ev_per_atom": -3.657, "static_dielectric_constant": 19.721, "refractive_index": 2.112, "tauc_gap_ev": 5.215, "bulk_modulus_gpa": 119.466, "shear_modulus_gpa": 53.052, "electronic_dielectric_constant": 4.321, "hse06_gap_between_levels_at_gamma_ev": 5.026, "failures": [], "structure_from_the_learned_potential": {"cubic_cell_side_angstrom": 10.861, "positions_angstrom": {"Al": [[5.612, 9.598, 2.906], [5.468, 1.459, 4.755]], "Ba": [[9.094, 6.966, 6.339], [6.418, 5.868, 3.12]], "Hf": [[6.234, 4.929, 6.961], [3.412, 0.594, 10.102], [2.409, 8.667, 1.194], [0.667, 4.104, 6.66], [0.302, 3.718, 3.427]], "O": [[10.415, 9.119, 6.858], [4.859, 5.048, 5.436], [7.061, 2.042, 4.23], [3.977, 5.129, 2.455], [5.507, 1.073, 10.307], [5.222, 3.749, 8.251], [4.573, 8.163, 5.265], [5.769, 6.317, 10.367], [2.048, 3.223, 2.361], [1.964, 0.096, 8.654], [7.473, 3.113, 7.364], [6.097, 0.798, 6.477], [9.855, 2.787, 10.195], [0.79, 8.178, 9.103], [3.626, 9.478, 10.516], [1.732, 1.854, 10.622], [9.86, 7.134, 3.334], [10.619, 5.375, 8.126], [4.115, 1.361, 8.318], [7.646, 4.783, 5.444], [0.229, 7.894, 0.907], [10.236, 0.008, 9.045], [7.002, 8.573, 3.244], [10.839, 5.273, 5.087], [1.906, 0.214, 3.69], [1.03, 5.549, 2.501], [3.313, 10.26, 6.302], [1.732, 2.743, 7.832], [7.639, 1.518, 1.058], [5.111, 9.394, 8.256], [7.216, 3.308, 9.812], [1.794, 3.258, 5.036], [10.176, 2.785, 4.96], [7.5, 9.038, 6.591], [9.85, 9.973, 3.814], [4.18, 2.364, 5.628], [8.394, 7.172, 1.162], [9.042, 0.744, 6.009], [5.22, 6.583, 7.596], [3.309, 5.051, 9.825], [8.898, 8.448, 9.252], [5.078, 10.59, 4.31], [7.71, 5.761, 8.264], [6.427, 8.697, 10.436], [2.862, 7.054, 0.183], [1.867, 8.114, 5.666], [8.916, 5.26, 10.58], [1.198, 10.287, 0.696], [8.92, 9.873, 0.824], [10.802, 1.767, 2.776], [2.151, 5.4, 7.263], [10.096, 2.894, 7.586], [6.049, 10.706, 1.682], [2.639, 5.839, 4.614], [9.525, 4.27, 2.258], [4.041, 8.888, 2.536], [4.75, 2.445, 3.291], [6.506, 3.923, 1.306], [1.69, 8.428, 3.098], [2.957, 7.722, 8.116], [3.608, 0.841, 1.328], [0.814, 5.275, 10.804], [7.576, 0.358, 8.869], [0.995, 0.43, 6.275], [4.146, 3.233, 0.462]], "Zr": [[8.883, 8.767, 2.592], [4.577, 7.924, 9.484], [7.15, 10.553, 10.807], [3.035, 9.447, 4.35], [8.384, 3.262, 0.788], [1.476, 9.345, 7.428], [10.221, 6.057, 1.246], [1.639, 6.188, 9.13], [6.122, 1.767, 8.349], [5.579, 9.622, 6.401], [5.337, 4.363, 10.185], [0.969, 6.858, 4.126], [2.821, 1.403, 6.75], [3.555, 3.939, 4.173], [3.567, 6.654, 6.309], [2.676, 4.784, 0.979], [10.473, 9.281, 10.371], [8.27, 2.713, 5.552], [1.685, 1.174, 1.81], [8.851, 10.26, 7.46], [5.491, 1.944, 1.516], [8.954, 4.105, 8.767], [7.721, 7.05, 10.094], [0.414, 1.748, 9.077], [10.729, 0.658, 4.625]]}}, "structure_relaxed_by_dft": {"cubic_cell_side_angstrom": 10.844, "positions_angstrom": {"Al": [[5.607, 9.574, 2.9], [5.459, 1.451, 4.742]], "Ba": [[9.077, 6.938, 6.29], [6.417, 5.849, 3.107]], "Hf": [[6.218, 4.926, 6.959], [3.409, 0.606, 10.085], [2.405, 8.658, 1.176], [0.668, 4.099, 6.658], [0.294, 3.723, 3.429]], "O": [[10.398, 9.093, 6.841], [4.85, 5.051, 5.429], [7.047, 2.028, 4.188], [3.983, 5.118, 2.447], [5.506, 1.058, 10.293], [5.207, 3.743, 8.241], [4.567, 8.152, 5.26], [5.764, 6.299, 10.353], [2.05, 3.223, 2.38], [1.968, 0.109, 8.643], [7.454, 3.124, 7.354], [6.106, 0.807, 6.45], [9.841, 2.787, 10.177], [0.784, 8.17, 9.094], [3.611, 9.472, 10.493], [1.727, 1.867, 10.613], [9.841, 7.114, 3.335], [10.594, 5.365, 8.108], [4.11, 1.37, 8.303], [7.629, 4.775, 5.434], [0.244, 7.886, 0.906], [10.23, 0.008, 9.031], [6.99, 8.549, 3.256], [10.83, 5.252, 5.07], [1.909, 0.23, 3.704], [1.035, 5.543, 2.49], [3.309, 10.255, 6.293], [1.734, 2.75, 7.826], [7.642, 1.502, 1.039], [5.113, 9.406, 8.253], [7.203, 3.293, 9.794], [1.788, 3.224, 5.042], [10.145, 2.787, 4.955], [7.479, 9.007, 6.58], [9.854, 9.952, 3.816], [4.197, 2.376, 5.631], [8.393, 7.175, 1.153], [9.02, 0.733, 5.998], [5.207, 6.579, 7.599], [3.303, 5.035, 9.817], [8.86, 8.474, 9.238], [5.065, 10.567, 4.3], [7.703, 5.766, 8.24], [6.404, 8.672, 10.424], [2.866, 7.048, 0.159], [1.865, 8.102, 5.646], [8.889, 5.252, 10.564], [1.195, 10.283, 0.697], [8.914, 9.859, 0.835], [10.786, 1.772, 2.776], [2.153, 5.394, 7.256], [10.073, 2.886, 7.568], [6.054, 10.68, 1.684], [2.621, 5.81, 4.608], [9.521, 4.27, 2.246], [4.035, 8.876, 2.524], [4.723, 2.415, 3.285], [6.486, 3.903, 1.3], [1.691, 8.417, 3.082], [2.948, 7.729, 8.088], [3.605, 0.818, 1.329], [0.811, 5.272, 10.78], [7.575, 0.363, 8.858], [0.983, 0.438, 6.29], [4.129, 3.196, 0.464]], "Zr": [[8.87, 8.751, 2.599], [4.57, 7.917, 9.472], [7.152, 10.529, 10.784], [3.025, 9.442, 4.331], [8.373, 3.253, 0.785], [1.481, 9.334, 7.417], [10.204, 6.046, 1.24], [1.638, 6.187, 9.118], [6.115, 1.765, 8.34], [5.562, 9.61, 6.391], [5.311, 4.35, 10.176], [0.969, 6.854, 4.114], [2.814, 1.412, 6.735], [3.55, 3.917, 4.182], [3.558, 6.644, 6.29], [2.669, 4.768, 0.99], [10.459, 9.278, 10.365], [8.239, 2.684, 5.543], [1.688, 1.181, 1.815], [8.831, 10.219, 7.456], [5.491, 1.921, 1.518], [8.932, 4.096, 8.751], [7.705, 7.036, 10.068], [0.413, 1.754, 9.063], [10.708, 0.667, 4.631]]}}, "run_times": ["melt and quench on the learned potential PET-MAD-S 1.6 (with VASP's single points, to correct its pressure), 6 runs (99 to 101 atoms): 5,591 to 9,181 s each on 4 vCPUs (AMD EPYC).", "r²SCAN+rVV10 relaxation in VASP, 6 runs (99 to 101 atoms): 296 to 1,004 s each on 16 vCPUs (AMD EPYC, Intel Xeon).", "r²SCAN response to a field in VASP, 4 runs (99 to 101 atoms): 1,235 to 3,524 s each on 16 vCPUs (AMD EPYC, Intel Xeon).", "r²SCAN+rVV10 force constants in VASP, 4 runs (99 to 101 atoms): 612 to 1,666 s each on 16 vCPUs (AMD EPYC).", "r²SCAN+rVV10 elastic constants in VASP, 6 runs (99 to 101 atoms): 899 to 2,814 s each on 16 vCPUs (AMD EPYC, Intel Xeon).", "HSE06 levels in VASP, 4 runs (99 to 101 atoms): 208 to 420 s each on 16 vCPUs (AMD EPYC, Intel Xeon).", "r²SCAN optical spectrum in VASP, 4 runs (99 to 101 atoms): 786 to 1,373 s each on 16 vCPUs (AMD EPYC).", "r²SCAN response to a field in VASP (again, by damped steps, as the Born charges had missed their sum rule) (101 atoms): 3,836 s on 16 vCPUs (AMD EPYC)."]}